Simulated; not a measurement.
{"formula": "Ba3MgSb2O9", "space_group": "P6_3/mmc", "property": "point defect", "of": {"defect": "W on Sb's site"}, "method": {"name": "HSE06 supercell at one k-point, with the atoms held where r²SCAN left them after a search in PBEsol, and corrected for its size", "program": "VASP 6.6.1, with our DFT code for the band gap and the permittivities, and pydefect 0.10.1 for the correction"}, "notes": ["Charges from +1 to −1 were calculated, in a supercell of 90 atoms whose images lie 10.1 Å apart. There, at one mean-value k-point, away from Γ, VASP relaxed eleven defect structures with PBEsol, and then, with r²SCAN, the best at each charge that the defect held. A relaxation stops, often at its first step in the second functional, once it is predicted to gain under 4 meV more in the first or 8 meV in the second, and that gain is counted. One that runs out of steps may have up to 50 meV left. The size correction (after Kumagai and Oba) uses a static permittivity of 16 to 20 by axis.", "Where W has a partly filled d or f shell, its levels are less sure, since its structures and spins come from semilocal functionals, and a hybrid too can misplace such a shell.", "Only the nearest neighbours are listed, so longer bonds may be left out.", "The remaining notes are on the crystal's structure and ground state.", "The gap in r²SCAN is typically 20 to 30% too narrow, by our tests."], "caution": "Some of these results are doubtful; see the notes after them.", "values": {"host_band_gap_eV": 4.82, "stable_charges": [1, 0, -1], "transition_levels": [{"charges": "+1/0", "above_valence_band_eV": 3.8, "below_conduction_band_eV": 1.02}, {"charges": "0/-1", "above_valence_band_eV": 4.53, "below_conduction_band_eV": 0.29}]}, "structure": {"cell": {"a": 5.859, "c": 14.459}, "sites": [["Ba", "2b", 0, 0, 0.25], ["Ba", "4f", "1/3", "2/3", 0.0891], ["Mg", "2a", 0, 0, 0], ["Sb", "4f", "1/3", "2/3", 0.6512], ["O", "6h", 0.5185, 0.037, 0.25], ["O", "12k", 0.1692, 0.3384, 0.5837]], "relaxed_in": "r²SCAN", "starting_structure": "a measured one from the Crystallography Open Database"}, "ground_state": {"method": "r²SCAN", "program": "our DFT code", "energy_above_hull_meV_per_atom": 0, "magnetic_order": "none"}, "notes_on_the_results": {"notes": ["VASP then ran HSE06 on three of the defect's structures and on the perfect cell, with the atoms held. Those are the states that were stable in r²SCAN or might become so, with any other spin that lay lowest in PBEsol but that neither of the two could hold, and the hybrid hasn't tested any other charge. The valence-band top is the perfect cell's highest level, moved by r²SCAN's step from its k-point to the true top, and the gap of 4.8 eV is HSE06's by our DFT code. These values leave out spin–orbit coupling, which hardly changes the ground state's gap.", "As the Fermi level rises through the gap, the defect's charge goes from +1 to 0, then −1. (+1/0) lies 3.80 eV above the valence-band top and 1.02 eV below the conduction-band bottom. (0/−1) lies 4.53 eV above the valence-band top and 0.29 eV below the conduction-band bottom.", "Counting from the valence-band top, the study from r²SCAN's energies, in the same gap, has (+1/0) at 3.95 eV; (0/−1) at 4.42 eV.", "At a charge of +1, it has 6 O at 1.83 to 2.08 Å, where Sb had 6 O at 1.93 to 2.07 Å. At a charge of 0, with one unpaired electron and 84% of the atoms' spin on one W, it has 6 O at 1.87 to 2.11 Å, where Sb had 6 O at 1.93 to 2.07 Å. At a charge of −1, it has 6 O at 1.92 to 1.96 Å, where Sb had 6 O at 1.93 to 2.07 Å.", "In the study in r²SCAN, the last electron at a charge of −1 is bound hardly more deeply, if at all, than one that traps itself in the perfect crystal, which gains 0.42 eV with its self-interaction avoided. So it may belong or pass to the host, and that charge may not be stable. HSE06 often makes so wide a gap too narrow, by a few tenths of an eV or, in the widest, by over 2 eV, so levels may lie further from one edge or both than is given, and one just inside the true gap may be missed."], "on_the_method": {"known_error": "Twenty donors' levels were 0.13 eV from measured ones on average, but the eight deeper than 0.1 eV were 0.3 off and the worst 1.2."}}, "run_times": {"this_property": ["Our DFT code, HSE06 single point with band energies (30 atoms, 32 k-points, bands at 1 k-point): 1.9 min on 16 vCPUs (AMD EPYC).", "Our DFT code, r²SCAN single point with band energies (30 atoms, 50 k-points, bands at 4 k-points): 24 s on 4 vCPUs (AMD EPYC).", "Our DFT code, r²SCAN DFPT Γ-point phonons, permittivity and Born charges with their ground state (30 atoms, 32 k-points, further k-points of its own for the field's response): 2.5 min on 16 vCPUs (Intel Xeon).", "pydefect, finite-size charge corrections, 12 runs: 2 to 3 s each on 4 vCPUs, summing to 33 s.", "Its runs, timed or not, include those on the perfect crystal, and the semilocal search for the defect's structures."]}}